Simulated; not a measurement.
{"reaction": "[V(OMe)4]2 → 2 V(OMe)4", "what": "Splitting the dimer of tetramethoxovanadium, in the gas", "ligands": {"OMe": "methoxo"}, "about": "Each species is calculated as one uncharged molecule in vacuum, in its lowest form found, whatever its form in a real solid, liquid or vapour. Molecules are chosen to fill series, and some have never been made.", "series": ["Splitting the dimer of M(OMe)4, in the gas", "Splitting the dimer of VZ4, in the gas"], "method": {"program": "The DFT code, in Gaussian basis sets, with all electrons and scalar relativity (X2C).", "structures": "Shapes, conformers and spins were searched with the learned potential OrbMol-v2. The lowest few of each spin were then relaxed in PBE0-D3(BJ), which also gave the harmonic vibrations. That used x2c-TZVPPall on C and H, and the energies' basis on other atoms.", "energies": "Single points on those structures, each with a search for lower electronic states, in x2c-TZVPPall (quadruple zeta from K on) with added diffuse functions, and with no counterpoise correction. Open shells are unrestricted, and so is a singlet where that lowers it. Each species has the spin that is lowest in ωB97M-V, which is the main method. ωB97M(2) is a double hybrid. Its second-order term can fail badly for a partly filled d shell, above all in the first row.", "thermal_terms": "An ideal gas at 1 bar, of rigid rotors with PBE0-D3(BJ)'s unscaled harmonic vibrations. The entropy of modes under about 100 cm⁻¹ is damped by Grimme's formula. Only one conformer counts, so entropies and free energies of floppy molecules are rough. All the methods share these terms, and the spin–orbit shift.", "charges_and_bond_orders": "Intrinsic charges and spin populations come from the DFT code's own form of intrinsic atomic orbitals, and bond orders are Wiberg–Mayer indices in similar orbitals.", "spin_orbit_coupling": "Only degenerate radicals' first-order lowering is counted, from their PBE0 orbitals, or for a free atom from the DFT code's built-in PBE atom."}, "check_against_measurements": "This reaction counts as unchecked, as the check had too few cases like it. On 20 measured enthalpies of splitting dimers (halides of Li, Na, K, Al, Ga, In, Sn and Fe, and Al2Me6), ωB97M-V is off by a mean of 5 kJ/mol (3.1%), and passes the marks that were set beforehand.", "check_of_the_search": "Of 139 random reactions that were searched again, with 2.5 times the effort and other random starts, 0 of 263 species and 2 of 32 saddles came out over 4 kJ/mol lower. The largest fall in a barrier was 41 kJ/mol (13%). The reaction enthalpies moved by a mean of 0.1 kJ/mol (0.04%). That leaves out 1 whose repeat hadn't ended.", "doubts": ["Some of these results are doubtful; see the notes after them."], "products_less_reactants": {"enthalpy_at_298_K_kJ_per_mol": {"ωB97M-V": 110.3, "PBE0-D3(BJ)": 96.6, "r²SCAN-D4": 103.6, "ωB97M(2)": 121.6}, "agreement": "The 4 values agree on its sign. They span 25 kJ/mol, or 23% of ωB97M-V's.", "its_parts_kJ_per_mol": {"ωB97M-V electronic energy": 117.9, "spin–orbit shift": 0.0, "PBE0-D3(BJ) zero-point energy": -13.0, "heating to 298 K": 5.5}, "PBE0-D3(BJ)_entropy_at_298_K_J_per_mol_K": 245, "ωB97M-V_Gibbs_energy_at_1_bar_kJ_per_mol": {"298 K": 37, "500 K": -7, "700 K": -48}, "D3(BJ)_dispersion's_part_of_PBE0's_value_kJ_per_mol": 38.7}, "ceilings_on_the_rate": {"method": "A rough ceiling, as no path was searched: the equilibrium constant, times the rate at which the two products would rejoin if every collision of hard spheres 5 Å across did so, and at most kT/h. A barrier to rejoining, a change of spin or the need to line up makes the real rate lower, perhaps by powers of ten. It's the forward rate alone, in the high-pressure limit, so a small molecule at a reactor's pressure can be far slower, and a surface far faster. The rates aren't checked against measurements, and an error of 10 kJ/mol changes one 8-fold at 300 °C. The methods share their entropies, whose error can be tenfold too, and isn't in the spread.", "200 °C": {"log10_of_the_rate_per_s": {"ωB97M-V": 9.4, "PBE0-D3(BJ)": 10.9, "r²SCAN-D4": 10.2, "ωB97M(2)": 8.2}, "spread_across_methods_in_powers_of_ten": 2.8, "in_ωB97M-V": {"set_by": "the products' parting", "ΔH_kJ_per_mol": 108, "log10_of_the_prefactor_of_exp(−ΔH/RT)_per_s": 21.4}}, "300 °C": {"log10_of_the_rate_per_s": {"ωB97M-V": 11.3, "PBE0-D3(BJ)": 12.5, "r²SCAN-D4": 11.9, "ωB97M(2)": 10.2}, "spread_across_methods_in_powers_of_ten": 2.3, "in_ωB97M-V": {"set_by": "the products' parting", "ΔH_kJ_per_mol": 107, "log10_of_the_prefactor_of_exp(−ΔH/RT)_per_s": 21.0}}, "400 °C": {"log10_of_the_rate_per_s": {"ωB97M-V": 12.5, "PBE0-D3(BJ)": 13.1, "r²SCAN-D4": 13.0, "ωB97M(2)": 11.6}, "spread_across_methods_in_powers_of_ten": 1.5, "at the cap that kT/h sets": ["PBE0-D3(BJ)"], "in_ωB97M-V": {"set_by": "the products' parting", "ΔH_kJ_per_mol": 105, "log10_of_the_prefactor_of_exp(−ΔH/RT)_per_s": 20.7}}}, "species": [{"species": "[V(OMe)4]2", "name": "tetramethoxovanadium dimer", "formula": "C8H24O8V2", "spin": "triplet", "⟨S²⟩_in_ωB97M-V": 2.015, "spins_tried": ["singlet", "triplet"], "electronic_energies_of_other_low_spins_over_this_one_kJ_per_mol": {"broken-symmetry singlet (a mixture of spins, with ⟨S²⟩ = 1.01 in ωB97M-V)": {"ωB97M-V": 0.3, "PBE0-D3(BJ)": 0.4, "r²SCAN-D4": 0.5, "ωB97M(2)": 0.2}}, "starts_relaxed": {"by the learned potential": 86, "by DFT, until clearly higher": 7}, "in_PBE0-D3(BJ)": {"bonds_to_the_centre": [{"ligand": "OMe", "count": 4, "distances_Å": {"V–O": 1.773}, "bond_order": 0.94, "relaxed_force_constant_N_per_m": 353, "ligand's_intrinsic_charge_e": -0.36}, {"ligand": "OMe", "count": 2, "binds": "bridging", "distances_Å": {"V–O": [1.884, 2.094]}, "sum_of_those_bonds'_orders": 0.9, "ligand's_intrinsic_charge_e": -0.41}, {"ligand": "OMe", "count": 2, "distances_Å": {"V–O": 1.805}, "bond_order": 0.89, "relaxed_force_constant_N_per_m": 324, "ligand's_intrinsic_charge_e": -0.39}], "angles_degrees": {"O–V–O": [75, 88, 91, 93, 96, 97, 116, 120, 121, 168]}, "distance_between_the_centres_Å": 3.161, "bond_order_between_the_centres": 0.0, "centre's_charge_e": {"intrinsic": 1.51, "Bader": 2.2}, "centre's_intrinsic_spin_population": 1.06, "dipole_moment_D": 0.01, "highest_filled_level_eV": -6.54, "orbital_gap_eV": 4.56, "zero_point_energy_kJ_per_mol": 890.2, "entropy_at_298_K_J_per_mol_K": 773, "strongest_harmonic_infrared_bands_[cm⁻¹,km/mol]": [[610, 491], [662, 410], [1095, 356], [1134, 623], [3010, 324]], "atoms_Å": "V 0.000 0.000 0.000; C -0.671 0.366 2.786; O 0.078 0.661 1.643; H -1.449 1.122 2.931; H -0.018 0.372 3.663; H -1.152 -0.615 2.704; C 1.018 2.945 -0.128; O 0.204 1.956 -0.719; H 0.905 3.887 -0.665; H 2.063 2.629 -0.165; H 0.734 3.075 0.918; C 2.525 0.179 -1.484; O 1.478 -0.486 -0.846; H 3.277 0.512 -0.760; H 2.166 1.050 -2.041; H 3.007 -0.509 -2.184; C 0.320 -2.554 1.144; O -0.526 -1.657 0.485; H 0.703 -2.136 2.083; H 1.181 -2.804 0.514; H -0.227 -3.473 1.375; V -1.321 2.248 -1.787; C -0.667 1.892 -4.579; O -1.407 1.592 -3.432; H 0.106 1.133 -4.738; H -1.329 1.896 -5.450; H -0.181 2.870 -4.495; C -2.339 -0.698 -1.660; O -1.521 0.290 -1.072; H -2.222 -1.641 -1.126; H -3.384 -0.382 -1.614; H -2.063 -0.824 -2.709; C -3.835 2.064 -0.284; O -2.795 2.732 -0.933; H -4.308 2.751 0.424; H -4.594 1.734 -1.001; H -3.469 1.192 0.266; C -1.643 4.806 -2.922; O -0.797 3.906 -2.270; H -2.031 4.393 -3.862; H -2.502 5.055 -2.288; H -1.096 5.725 -3.151"}}, {"species": "V(OMe)4", "name": "tetramethoxovanadium", "formula": "C4H12O4V", "spin": "doublet", "⟨S²⟩_in_ωB97M-V": 0.757, "starts_relaxed": {"by the learned potential": 32, "by DFT, until clearly higher": 3}, "in_PBE0-D3(BJ)": {"bonds_to_the_centre": [{"ligand": "OMe", "count": 4, "distances_Å": {"V–O": 1.772}, "bond_order": 0.93, "relaxed_force_constant_N_per_m": 389, "ligand's_intrinsic_charge_e": -0.38}], "angles_degrees": {"O–V–O": [107, 111]}, "centre's_charge_e": {"intrinsic": 1.5, "Bader": 2.15}, "centre's_intrinsic_spin_population": 1.03, "dipole_moment_D": 0.01, "highest_filled_level_eV": -6.24, "orbital_gap_eV": 4.58, "zero_point_energy_kJ_per_mol": 438.6, "entropy_at_298_K_J_per_mol_K": 509, "strongest_harmonic_infrared_bands_[cm⁻¹,km/mol]": [[663, 424], [705, 172], [1109, 627], [1118, 354], [3009, 295]], "atoms_Å": "V 0.000 0.000 0.000; C 0.335 -1.273 -2.525; O 0.438 -0.133 -1.712; H -0.707 -1.454 -2.808; H 0.719 -2.164 -2.017; H 0.918 -1.113 -3.435; C 0.254 -1.783 2.204; O 0.635 -1.378 0.916; H -0.835 -1.796 2.315; H 0.674 -1.113 2.962; H 0.634 -2.791 2.386; C -2.605 1.121 -0.246; O -1.769 0.044 0.088; H -3.599 0.940 0.169; H -2.224 2.065 0.158; H -2.695 1.218 -1.333; C 2.011 1.935 0.559; O 0.696 1.468 0.709; H 2.706 1.339 1.159; H 2.332 1.899 -0.488; H 2.060 2.972 0.902"}}], "notes_on_the_results": {"doubts": ["In ωB97M-V the broken-symmetry singlet (a mixture of spins, with ⟨S²⟩ = 1.01 in ωB97M-V) of [V(OMe)4]2 is only 0 kJ/mol higher, which is too little to be sure of its spin."], "remarks": ["The dimer is bridged by 2 OMe."]}, "run_times": ["search over shapes, conformers and spins, with the learned potential OrbMol-v2, 2 runs (21 to 42 atoms): 253 to 1,531 s each on 4 vCPUs (AMD EPYC).", "PBE0-D3(BJ) relaxations and vibrations, in the DFT code (42 atoms): 875 s on one H200.", "single points in four functionals, with PBE0's charges and bond orders, in the DFT code, 2 runs (42 atoms): 994 to 1,486 s each on 16 vCPUs (AMD EPYC).", "PBE0-D3(BJ) relaxations and vibrations, in the DFT code (21 atoms): 1,266 s on 8 vCPUs (AMD EPYC).", "single points in four functionals, with PBE0's charges and bond orders, in the DFT code (21 atoms): 288 s on 8 vCPUs (AMD EPYC)."]}